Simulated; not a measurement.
{"formula": "Cd2Co3O8", "space_group": "P-1", "property": "band gap", "method": {"name": "HSE06, without phonons or spin–orbit coupling", "program": "dft", "known_error": "In our tests on 44 magnetic insulators of 3d metals, HSE06 missed the measured gap, mostly an edge of absorption, by 0.7 eV on average, and was usually too wide."}, "notes": ["The least direct gap is taken within one spin.", "HSE06's band edges were sought on its k-mesh, at points where the ground state's bands lie at or near their edges, and where its own levels pointed to a narrower gap. So a place that symmetry doesn't fix is usually taken from those bands, and is only rough.", "Coordinates of k are in the reciprocal axes of the conventional cell.", "The remaining notes are on the crystal's structure and ground state.", "r²SCAN+U can choose the wrong magnetic order, or give one to a crystal that really has none.", "With a U, an order of the d orbitals can distort a crystal far more than it really does."], "caution": "The crystal's structure or ground state is in some doubt; see the notes after the results.", "structure": {"cell": {"a": 4.875, "b": 5.705, "c": 6.049, "alpha": 62.59, "beta": 72.63, "gamma": 89.78}, "sites": [["Cd", "2i", 0.17, 0.7166, 0.5563], ["Co", "1a", 0, 0, 0], ["Co", "2i", 0.4935, 0.2563, 0.9992], ["O", "2i", 0.1081, 0.6806, 0.1973], ["O", "2i", 0.1123, 0.1238, 0.201], ["O", "2i", 0.407, 0.0914, 0.8053], ["O", "2i", 0.4601, 0.5924, 0.7938]], "relaxed_in": "r²SCAN+U (U = 2.3 eV on Co)", "starting_structure": "a calculated one, made by putting other elements into a structure from the Materials Project or the Crystallography Open Database and relaxing it with the learned potential PET-OMat"}, "values": {"band_gap_eV": 2.33, "gap_type": "between opposite spins", "valence_top_at": "near k = (0.32, 0.07, 0.17)", "conduction_bottom_at": "near k = (0.44, −0.19, 0.16)", "least_direct_gap_eV": 2.44, "least_direct_gap_at": "near k = (0.42, 0.08, 0.21)", "sizes_of_the_largest_moments_within_atomic_spheres_μB": {"Co": 0.97, "O": 0.14}}, "ground_state": {"method": "r²SCAN+U", "program": "dft", "energy_above_hull_meV_per_atom": 36, "band_gap_eV": 1.25, "magnetic_order": "ferrimagnetic", "kind_of_order_is_decided_in_this_method": false}, "notes_on_the_results": {"notes": ["The valence top is in the minority spin, and the conduction bottom in the other.", "The remaining notes are on the crystal's structure and ground state.", "The crystal's relaxation began in space group C2/m with 13 atoms in the primitive cell, and didn't keep that symmetry.", "The magnetic order is undecided, since the lowest states are too close to rank with confidence."]}, "run_times": {"this_property": ["HSE06 single point with band energies (13 atoms, 64 k-points, bands at 5 k-points, spin-polarised): 99 s on 16 vCPUs (Intel Xeon 6975P-C)."]}}